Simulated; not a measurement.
{"formula": "C7H6CuN5", "space_group": "P2_1", "property": "electric field gradients and quadrupole couplings", "method": {"name": "r²SCAN+rVV10", "program": "dft", "known_error": "In our tests on 74 crystals, 83 quadrupole couplings of various elements lay typically 10% from the measured ones, and within 25% four times in five, though small ones can be far off."}, "notes": ["The gradients are for atoms at rest. Vzz is the tensor's principal value of largest size. A coupling is the size of eQVzz/h, for the isotope's tabulated quadrupole moment Q (Stone, IAEA, INDC(NDS)-0833, 2021). A site's number counts its element's sites in the structure's order.", "Our tests had no ²H, and no ¹⁴N in a molecule. Where water or a CH₃, NH₃ or NH₄ group turns, a measured coupling is an average, and can be far smaller.", "The remaining notes are on the crystal's structure and ground state.", "The gap in r²SCAN+rVV10 is typically 20 to 30% too narrow, by our tests."], "caution": "Some of these results are doubtful; see the notes after them.", "structure": {"cell": {"a": 8.16, "b": 5.652, "c": 9.114, "beta": 113.54}, "sites": [["Cu", "2a", 0.0972, -0.0012, 0.1234], ["C", "2a", 0.1362, 0.3937, 0.3583], ["C", "2a", 0.2096, 0.2421, 0.5048], ["C", "2a", 0.2668, 0.5325, 0.7291], ["C", "2a", 0.3336, 0.3814, 0.6456], ["C", "2a", 0.3837, 0.6749, 0.8492], ["C", "2a", 0.4349, 0.1603, 0.116], ["C", "2a", 0.4825, 0.8738, 0.3086], ["N", "2a", 0.0161, 0.5008, 0.1136], ["N", "2a", 0.0572, 0.6921, 0.2048], ["N", "2a", 0.0653, 0.3092, 0.2084], ["N", "2a", 0.1324, 0.6296, 0.3592], ["N", "2a", 0.3679, 0.0089, 0.1914], ["H", "2a", 0.0984, 0.1742, 0.5311], ["H", "2a", 0.1248, 0.5375, 0.7011], ["H", "2a", 0.2759, 0.0885, 0.4801], ["H", "2a", 0.3348, 0.7943, 0.9156], ["H", "2a", 0.3379, 0.2691, 0.0237], ["H", "2a", 0.4229, 0.756, 0.3679]], "relaxed_in": "r²SCAN+rVV10", "starting_structure": "a measured one from the Crystallography Open Database"}, "values": {"sites": {"Cu": {"Vzz_1e21_V_per_m2": 3.87, "asymmetry": 0.38, "Vzz_axis": "at 84° to its shortest bond (to N)", "isotope": "63Cu", "quadrupole_coupling_size_MHz": 20.6, "highest_NQR_line_MHz": 10.5}, "C1": {"Vzz_1e21_V_per_m2": -1.56, "asymmetry": 0.81}, "C2": {"Vzz_1e21_V_per_m2": 1.14, "asymmetry": 0.9}, "C3": {"Vzz_1e21_V_per_m2": 3.72, "asymmetry": 0.04}, "C4": {"Vzz_1e21_V_per_m2": 2.84, "asymmetry": 0.4}, "C5": {"Vzz_1e21_V_per_m2": 3.12, "asymmetry": 0.07}, "C6": {"Vzz_1e21_V_per_m2": 2.72, "asymmetry": 0.85}, "C7": {"Vzz_1e21_V_per_m2": 2.63, "asymmetry": 0.82}, "N1": {"Vzz_1e21_V_per_m2": 6.62, "asymmetry": 0.77, "isotope": "14N", "quadrupole_coupling_size_MHz": 3.27, "highest_NQR_line_MHz": 3.09}, "N2": {"Vzz_1e21_V_per_m2": 6.45, "asymmetry": 0.92, "isotope": "14N", "quadrupole_coupling_size_MHz": 3.19, "highest_NQR_line_MHz": 3.12}, "N3": {"Vzz_1e21_V_per_m2": -5.94, "asymmetry": 1.0, "isotope": "14N", "quadrupole_coupling_size_MHz": 2.94, "highest_NQR_line_MHz": 2.93}, "N4": {"Vzz_1e21_V_per_m2": -8.51, "asymmetry": 0.5, "isotope": "14N", "quadrupole_coupling_size_MHz": 4.2, "highest_NQR_line_MHz": 3.68}, "N5": {"Vzz_1e21_V_per_m2": -7.41, "asymmetry": 0.26, "isotope": "14N", "quadrupole_coupling_size_MHz": 3.66, "highest_NQR_line_MHz": 2.98}, "H1": {"Vzz_1e21_V_per_m2": 2.62, "asymmetry": 0.04, "isotope": "2H", "quadrupole_coupling_size_MHz": 0.181, "highest_NQR_line_MHz": 0.138}, "H2": {"Vzz_1e21_V_per_m2": 2.84, "asymmetry": 0.04, "isotope": "2H", "quadrupole_coupling_size_MHz": 0.196, "highest_NQR_line_MHz": 0.149}, "H3": {"Vzz_1e21_V_per_m2": 2.71, "asymmetry": 0.04, "isotope": "2H", "quadrupole_coupling_size_MHz": 0.187, "highest_NQR_line_MHz": 0.142}, "H4": {"Vzz_1e21_V_per_m2": 2.86, "asymmetry": 0.05, "isotope": "2H", "quadrupole_coupling_size_MHz": 0.197, "highest_NQR_line_MHz": 0.151}, "H5": {"Vzz_1e21_V_per_m2": 2.77, "asymmetry": 0.08, "isotope": "2H", "quadrupole_coupling_size_MHz": 0.192, "highest_NQR_line_MHz": 0.147}, "H6": {"Vzz_1e21_V_per_m2": 2.72, "asymmetry": 0.08, "isotope": "2H", "quadrupole_coupling_size_MHz": 0.188, "highest_NQR_line_MHz": 0.145}}}, "ground_state": {"method": "r²SCAN+rVV10", "program": "dft", "energy_above_hull_meV_per_atom": 249, "magnetic_order": "none"}, "notes_on_the_results": {"notes": ["By Löwdin's projections, Cu's d orbitals hold 9.70 electrons, and dxy + dx²−y² − (dxz + dyz)/2 − dz² is +0.04, with z along the axis of Vzz. These counts move charge from anions to cations, so they compare only between sites with like neighbours, and to about 0.03 electron. A positive imbalance makes Vzz more positive, but uneven p orbitals, which aren't counted, often outweigh it.", "Where the asymmetry is near 1, Vzz's sign and axis say little."]}, "run_times": {"this_property": ["r²SCAN+rVV10 single point with electric field gradients (38 atoms, 96 k-points): 17 s on 16 vCPUs (AMD EPYC).", "r²SCAN+rVV10 single point (38 atoms, 96 k-points): 29 s on 16 vCPUs (AMD EPYC).", "Together these used 12 vCPU-minutes."]}}